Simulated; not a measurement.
{"formula": "TaPt9In2", "space_group": "P4/mmm", "property": "vacancy", "of": {"defect": "Ta vacancy", "charge": 0}, "method": {"name": "r²SCAN supercell, relaxed in a fixed cell", "program": "dft", "known_error": "In 25 pure metals the vacancy's energy was 0.3 eV from the measured one on average and up to 1.1 eV off; no alloy or metallic compound was checked, and of magnetic compounds only two oxides, whose O vacancies were 0.3 and 0.9 eV too high."}, "notes": ["It is in a supercell of 96 atoms that repeats every 11.3 Å.", "In the compound the chemical potential of Ta is at most its element's, and wherever it is lower, the vacancy costs less by as much.", "The values leave out spin–orbit coupling."], "values": {"formation_energy_with_its_atom_put_in_its_element_eV": 3.88, "the_same_with_no_atom_moved_eV": 4.02, "element_as": "bcc Ta (space group Im-3m)", "change_of_net_moment_muB": 0.0}, "structure": {"cell": {"a": 4.004, "c": 11.969}, "sites": [["Ta", "1a", 0, 0, 0], ["Pt", "1c", 0.5, 0.5, 0], ["Pt", "2e", 0, 0.5, 0.5], ["Pt", "2h", 0.5, 0.5, 0.3295], ["Pt", "4i", 0, 0.5, 0.158], ["In", "2g", 0, 0, 0.335]], "relaxed_in": "r²SCAN", "starting_structure": "a calculated one from the Alexandria database"}, "ground_state": {"method": "r²SCAN", "program": "dft", "energy_above_hull_meV_per_atom": 0, "magnetic_order": "none"}, "notes_on_the_results": {"notes": ["Relaxing moves the nearest atoms: 12 Pt by 0.01 Å inwards.", "A learned potential (PET-OMat) gave DFT its first guess, and found no other low minimum by pushing the atoms around this vacancy."]}, "run_times": {"this_property": ["The learned potential PET-OMat, relaxations of a supercell with a vacancy (95 atoms, 1 defect position): 36 s on 16 vCPUs (AMD EPYC).", "r²SCAN relaxation in a fixed cell, 2 runs (3×3×3 k-mesh, 4 steps): 45 s (96 atoms) and 50 s (95 atoms) on 16 vCPUs (AMD EPYC).", "r²SCAN single point, 5 runs: from 13 s (12 atoms, 1,000 k-points) to 2.5 min (95 atoms, 5×5×5 k-mesh) on 16 vCPUs, summing to 7.6 min.", "r²SCAN single point (12 atoms, 216 k-points): 12 s on 4 vCPUs (AMD EPYC).", "Together these used 2.6 vCPU-hours.", "Its runs, timed or not, include those on the perfect crystal, but not any shared ones behind its element's energy."]}}